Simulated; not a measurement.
{"formula": "CuAlGeS4", "space_group": "I-4", "property": "electronic permittivity and Born charges", "method": {"name": "HSE06 perturbation theory, with the ions held, on the structure from r²SCAN", "program": "dft", "known_error": "In our tests of HSE06 on 19 crystals without moments, the electronic permittivity was typically 2% from the measured one, and at worst 35% too low."}, "notes": ["The indices and the reflectance, at normal incidence, hold well below the gap and above the vibrations, and the polarisability is by Clausius and Mossotti's relation. A single permittivity is a mean over directions, and the single index and the reflectance follow from the mean electronic permittivity. The principal indices are listed lowest first, and the birefringence is their spread.", "Tensors have x along a and y in the plane of a and b, and a Born tensor is that of the atom at its site's listed position, with a row for each direction of the field.", "The structure's stability wasn't tested in HSE06.", "The remaining notes are on the crystal's structure and ground state.", "r²SCAN puts Cu's and Ag's filled d levels too high, so such a compound's gap is typically 0.6 to 1.1 eV too narrow, and can close."], "caution": "Some of these results are doubtful; see the notes after them.", "structure": {"cell": {"a": 5.255, "c": 10.185}, "sites": [["Cu", "2a", 0, 0, 0], ["Al", "2c", 0, 0.5, 0.25], ["Ge", "2b", 0, 0, 0.5], ["S", "8g", 0.2391, 0.2496, 0.6287]], "relaxed_in": "r²SCAN", "starting_structure": "a guess, made by putting other elements into another crystal's structure, and relaxing or resizing it with learned potentials"}, "values": {"electronic_permittivity": 5.82, "refractive_index": 2.41, "principal_refractive_indices": [2.38, 2.428, 2.428], "birefringence": 0.048, "reflectance_below_the_gap": 0.171, "electronic_polarisability_Å3_per_formula_unit": 20.7, "electronic_permittivity_tensor": [[5.89, 0, 0], [0, 5.89, 0], [0, 0, 5.66]], "born_charges_e": [{"site": "Cu", "mean": 0.65, "tensor": [[0.73, 0.01, 0], [-0.01, 0.73, 0], [0, 0, 0.49]]}, {"site": "Al", "mean": 2.68, "tensor": [[2.38, -0.52, 0], [0.52, 2.38, 0], [0, 0, 3.3]]}, {"site": "Ge", "mean": 2.94, "tensor": [[3.04, 0.4, 0], [-0.4, 3.04, 0], [0, 0, 2.73]]}, {"site": "S", "mean": -1.57, "tensor": [[-1.8, -0.16, -0.73], [-0.21, -1.27, 0], [-0.62, 0.22, -1.63]]}]}, "ground_state": {"method": "r²SCAN", "program": "dft", "energy_above_hull_meV_per_atom": 3, "magnetic_order": "none"}, "notes_on_the_results": {"notes": ["Those differ slightly, which adds to the error of any difference between the runs, and can by itself fail a check.", "The field's first k-mesh was too coarse, so HSE06's response is from a finer one."]}, "run_times": {"this_property": ["HSE06 single point (7 atoms, 32 k-points): 9 s on 16 vCPUs (AMD EPYC).", "HSE06 DFPT permittivity and Born charges with their ground state (7 atoms, 32 k-points): 3.8 min on 16 vCPUs (AMD EPYC).", "r²SCAN DFPT permittivity and Born charges with their ground state (7 atoms, 32 k-points): 2.0 min on 4 vCPUs (Intel Xeon).", "r²SCAN DFPT permittivity and Born charges with their ground state (7 atoms, 5×5×5 k-mesh, 7×7×7 k-mesh for the density and further k-points of its own for the field's response): 16 s on 16 vCPUs (AMD EPYC).", "HSE06 DFPT permittivity and Born charges with their ground state (7 atoms, 128 k-points, further k-points of its own for the field's response): 36 s on 32 vCPUs (AMD EPYC).", "Together these used 94 vCPU-minutes."]}}